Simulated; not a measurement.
{"formula": "Sc4HfCo5", "space_group": "P4/mmm", "property": "plasma frequency and Fermi velocity", "method": {"name": "r²SCAN", "program": "The DFT code and BoltzTraP2 26.3.1", "known_error": "In our tests on 28 metals, its plasma frequencies missed the measured ones by 13% in the median and were mostly too high, most of all in the magnets Fe and FeSn, at 1.7 and 2.6 times the measured."}, "notes": ["BoltzTraP2 interpolated the bands from 144 irreducible k-points. The sums over the Fermi surface are at 300 K, without spin–orbit coupling. The plasma frequency is Drude's, unscreened. All electrons are taken to have one mean free path λ, which isn't calculated. Correlations that make electrons heavier are left out.", "These are the figures of the magnetic order that is given, and can change much with that order.", "The remaining notes are on the crystal's structure and ground state.", "r²SCAN puts the magnetic metals Cr, Fe and Co too low in energy beside many of their compounds, so one that has been made can seem unstable, most of all where that element is among its competing phases.", "r²SCAN can give a metal moments that are too large, or that the real one lacks, and can choose the wrong order."], "structure": {"cell": {"a": 3.144, "c": 15.736}, "sites": [["Sc", "2g", 0, 0, 0.2019], ["Sc", "2g", 0, 0, 0.4005], ["Hf", "1a", 0, 0, 0], ["Co", "1d", 0.5, 0.5, 0.5], ["Co", "2h", 0.5, 0.5, 0.096], ["Co", "2h", 0.5, 0.5, 0.2993]], "relaxed_in": "r²SCAN", "starting_structure": "a calculated one from the Open Quantum Materials Database"}, "values": {"plasma_frequency_eV": 4.24, "rms_fermi_velocity_1e5_m_per_s": 5.52, "resistivity_times_mean_free_path_1e-16_ohm_m2": 16.2, "lowest_plasma_frequency_eV": 3.83, "highest_plasma_frequency_eV": 4.43, "resistivity_times_mean_free_path_along_best_axis_1e-16_ohm_m2": 14.8, "resistivity_times_mean_free_path_along_worst_axis_1e-16_ohm_m2": 19.9, "spin_polarisation_of_current_percent": 52}, "ground_state": {"method": "r²SCAN", "program": "dft", "energy_above_hull_meV_per_atom": 5, "magnetic_order": "ferromagnetic"}, "notes_on_the_results": {"notes": ["The plasma frequency is 4.43 eV in the ab plane and 3.83 along c, with a root mean square of 4.24.", "The resistivity times λ is 14.8 × 10⁻¹⁶ Ω m² in the ab plane and 19.9 along c, with a harmonic mean of 16.2.", "The mean plasma frequency is 3.70 eV for the majority spin and 2.08 eV for the minority spin, which add in squares. In these sums the two spins have 0.23 and 0.12 states per eV and atom, with root-mean-square velocities of 5.90 and 4.67 × 10⁵ m/s. With one relaxation time, the current's spin polarisation is 52%, in favour of the majority spin."]}, "run_times": {"this_property": ["r²SCAN single point with band energies, 3 runs (10 atoms, 576 k-points, spin-polarised): from 16 s (bands at 63 k-points) to 40 s (bands at 320 k-points) on 16 vCPUs (AMD EPYC), summing to 77 s.", "BoltzTraP2, band interpolation and Boltzmann transport, 2 runs (10 atoms): 11 s (15 bands, 144 irreducible k-points) and 13 s (14 bands, 63 irreducible k-points) on 4 vCPUs (AMD EPYC).", "Together these used 22 vCPU-minutes."]}}